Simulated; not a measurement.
{"formula": "CaAg2Al", "space_group": "R-3m", "property": "optical response and colour of a metal", "method": {"name": "r²SCAN", "program": "dft", "known_error": "In our tests on 21 metals, its reflectance near 633 nm missed the measured one by 4 percentage points in the median, but by 19 to 28 in copper, TiN and AuAl₂, and in an earlier test by 38 in VN."}, "notes": ["The spectrum is that of independent particles, without local fields or spin–orbit coupling. The free electrons' damping isn't calculated, but taken as 0.1 eV. The transitions between bands are smeared by 0.1 eV, and their lifetimes, which would smooth peaks and dips, are left out.", "A reflectance is a flat surface's at normal incidence, and the colour is that of its mirror reflection in daylight. They and ε are means over polarisations. The film is free-standing and has that mean ε, and the sunlight is AM1.5G. The sphere is far smaller than the wavelength, and a value for a range is a mean over photon energy. The dip is the lowest clear local minimum from 390 to 750 nm, and its place is only rough.", "r²SCAN puts the filled d bands of Ag too high, so any transitions from them begin too low, in a true metal by some tenths of an eV.", "The lowest plasmon is taken as the first energy at which ε₁ rises through zero with an ε₂ under 2, or under 5 if that zero is sharp. The strongest peak of energy loss can lie far higher."], "values": {"unscreened_plasma_energy_of_free_electrons_eV": 6.32, "least_unscreened_plasma_energy_over_polarisations_eV": 4.9, "polarisation_of_plasmon_and_onset": "across c", "lowest_plasmon_eV": 3.31, "interband_onset_eV": null, "width_of_clear_window_above_plasmon_eV": 0.0, "reflectance_percent": {"450 nm": 52, "550 nm": 62, "633 nm": 72, "650 nm": 74}, "permittivity_at_633_nm": {"ε1": -8.9, "ε2": 4.4}, "dip_in_reflectance": {"wavelength_nm": 490, "reflectance_percent": 43}, "interband_ε2": {"0.5 eV": 51, "0.75 eV": 42, "1 eV": 17, "1.25 eV": 8.9, "1.5 eV": 5.8, "2 eV": 3.8, "3 eV": 4.6, "5 eV": 4.6}, "plasmonic_quality_−ε1/ε2_at_633_nm": 2.0, "colour_CIELAB": {"L*": 82, "a*": 7, "b*": 11, "C*": 13}, "sunlight_absorbed_by_an_opaque_piece_percent": 27, "daylight_through_a_10_nm_film_percent": 58, "width_of_hyperbolic_range_eV": 0.0, "absorption_of_a_small_sphere_in_water_um2_per_um3": {"400 to 700 nm": 42, "700 to 1350 nm": 4.1}, "mean_interband_ε2_from_800_to_2500_nm": 25}, "structure": {"cell": {"a": 4.552, "c": 14.798}, "sites": [["Ca", "3a", 0, 0, 0], ["Ag", "6c", 0, 0, 0.2046], ["Al", "3b", 0, 0, 0.5]], "relaxed_in": "r²SCAN", "starting_structure": "a calculated one from the Alexandria database"}, "ground_state": {"method": "r²SCAN", "program": "dft", "energy_above_hull_meV_per_atom": 51, "magnetic_order": "none"}, "notes_on_the_results": {"notes": ["The free electrons' plasma energy is 6.32 eV (6.9 across c and 4.9 along c). The plasmon is given for light polarised across c, where the crystal conducts best. With the transitions between bands, the lowest plasmon lies at 3.31 eV, where that polarisation's ε₁ rises through zero and ε₂, with the free electrons' part, is 3.0. With such a loss a zero counts only if its width is under a fifth of its energy, and this one's width is 0.59 eV. By axis, the lowest plasmons are: 3.31 eV across c and none under 8 eV (a zero at 2.36 eV is too damped) along c.", "Up to 8 eV, the mean ε₂ of the transitions between bands has local peaks of 65 at 0.6 eV, 6.7 at 2.7 eV and 7.0 at 3.9 eV. For light polarised across c, the ε₂ of the transitions between bands is already over 1 at 0.3 eV, the lowest energy that is looked at, so no onset is given. It is over 1 at the plasmon, so no clear window, in which it would stay under 1, opens there.", "At 633 nm, by axis, ε is −12 + 4.2i across c and −2.7 + 4.7i along c. Depending on the polarisation, it reflects 84% across c and 47% along c, a contrast of 37 points.", "Between 0.5 and 5 eV, a small sphere of it in water absorbs with its most prominent peak at 3.05 eV, where its cross-section for each volume is 86 μm² per μm³ and ε is −2.9 + 2.8i for the polarisation that absorbs most. The sphere's plasmon needs ε₁ near −3.5 and a small ε₂.", "From 5.37 eV to 6.28 eV, ε₁ is negative for one polarisation and positive for another, and that is the widest of several such stretches. But to count as hyperbolic it has to be larger in size than ε₂ in both, and no such range is 0.05 eV wide. Within that stretch it comes nearest at 6.12 eV, where ε is −1.8 + 3.3i across c and 0.31 + 3.7i along c.", "The remaining notes are on the crystal's structure and ground state.", "Another structure of this formula, one from Alexandria in space group Pnma, lies 45 meV per atom below the crystal."]}, "run_times": {"this_property": ["r²SCAN single point with independent-particle optics (4 atoms, 675 k-points, 58 bands, k·p interpolation between the k-points): 33 s on 4 vCPUs (Intel Xeon)."]}}